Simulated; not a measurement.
{"formula": "Cd2OTe", "space_group": "I-42d", "property": "Seebeck coefficient against doping and temperature", "of": {"carriers": "electrons"}, "method": {"name": "Boltzmann equation at a constant relaxation time, on r²SCAN's bands with spin–orbit coupling", "program": "The DFT code and BoltzTraP2 26.3.1", "known_error": "In our tests on six undoped semimetals at 300 K, it had the wrong sign in four, and missed the measured coefficients by 9 to 177 μV/K. In later tests with the DFT code on ScAs and WSi₂, whose bands overlap by over 1 eV, it had the right signs, and missed their small coefficients by up to 7 μV/K. In our tests on 18 doped crystals with gaps under 1 eV in r²SCAN, it missed 76 measured coefficients by 24 μV/K in the median, and nine in ten by under 100."}, "notes": ["BoltzTraP2 interpolated the bands from 112 k-points that symmetry leaves distinct, and misses further points near the edges by about 1 meV.", "The undoped values hang on the gap, and the coefficient above all on the assumption that electrons and holes have the same relaxation time.", "Each mass is that of one parabolic band with as many electrons and the same conductivity or Seebeck coefficient. Those are of the electrons alone, and count the undoped crystal's own among them.", "The values without an axis are for grains of all orientations side by side.", "While one sign of carrier conducts, the coefficient depends on how the relaxation time changes with energy, and not on its length. The second set of values has scattering in proportion to the density of states, which in doped crystals missed measurements by more, nearly always falling short, and sometimes had the wrong sign.", "Doping only moves the Fermi level in the static crystal's bands, which is crude at 10²¹ per cm³. Phonon drag and polarons are left out, and whether the crystal can be so doped or so heated isn't calculated.", "The remaining notes are on the crystal's structure and ground state.", "The gap of an oxide of Zn, Cd, In or tetravalent Sn in r²SCAN is often half the real one."], "caution": "Some of these results are doubtful; see the notes after them.", "values": {"net_doping_per_cm3": [1e+18, 1e+19, 1e+20, 1e+21], "seebeck_coefficient_microvolt_per_K": {"300 K": [-77, -48, null, null], "600 K": [-70, -76, null, null], "900 K": [-70, -76, null, null]}, "seebeck_coefficient_with_scattering_by_density_of_states_microvolt_per_K": {"300 K": [-38, -11, null, null], "600 K": [-34, -24, null, null], "900 K": [-32, -27, null, null]}, "seebeck_coefficient_by_axis_microvolt_per_K": {"a": {"300 K": [-85, -52, null, null], "600 K": [-81, -83, null, null], "900 K": [-82, -86, null, null]}, "c": {"300 K": [-69, -43, null, null], "600 K": [-55, -65, null, null], "900 K": [-53, -61, null, null]}}, "conductivity_over_relaxation_time_1e18_per_ohm_m_s": {"300 K": [0.88, 2.8, null, null], "600 K": [2.4, 3.2, null, null], "900 K": [4.5, 5.0, null, null]}, "conductivity_over_relaxation_time_by_axis_1e18_per_ohm_m_s": {"a": {"300 K": [0.68, 2.4, null, null], "600 K": [2.1, 2.8, null, null], "900 K": [3.9, 4.4, null, null]}, "c": {"300 K": [1.3, 3.6, null, null], "600 K": [3.2, 4.1, null, null], "900 K": [5.6, 6.1, null, null]}}, "undoped_seebeck_coefficient_microvolt_per_K": {"300 K": -73, "600 K": -68, "900 K": -69}, "undoped_seebeck_coefficient_with_scattering_by_density_of_states_microvolt_per_K": {"300 K": -45, "600 K": -35, "900 K": -32}, "undoped_seebeck_coefficient_by_axis_microvolt_per_K": {"a": {"300 K": -82, "600 K": -80, "900 K": -82}, "c": {"300 K": -64, "600 K": -53, "900 K": -52}}, "undoped_conductivity_over_relaxation_time_1e18_per_ohm_m_s": {"300 K": 0.78, "600 K": 2.4, "900 K": 4.4}, "undoped_conductivity_over_relaxation_time_by_axis_1e18_per_ohm_m_s": {"a": {"300 K": 0.59, "600 K": 2.0, "900 K": 3.9}, "c": {"300 K": 1.1, "600 K": 3.2, "900 K": 5.5}}, "undoped_carriers_of_each_sign_per_cm3": {"300 K": 1.8e+18, "600 K": 8.2e+18, "900 K": 1.9e+19}, "fermi_level_above_the_conduction_band_bottom_eV": {"300 K": [0.1, 0.23, null, null], "600 K": [0.19, 0.24, null, null], "900 K": [0.28, 0.31, null, null]}, "conductivity_mass_in_electron_masses": {"300 K": [0.072, 0.1, null, null], "600 K": [0.1, 0.11, null, null], "900 K": [0.13, 0.14, null, null]}, "seebeck_mass_in_electron_masses": {"300 K": [0.057, 0.076, null, null], "600 K": [0.077, 0.083, null, null], "900 K": [0.095, 0.098, null, null]}, "highest_power_factor_over_relaxation_time_1e10_W_per_m_K2_s": {"300 K": 0.69, "600 K": 2.2, "900 K": 4.4}, "doping_at_that_power_factor_per_cm3": {"300 K": 5e+18, "600 K": 3e+19, "900 K": 6e+19}, "seebeck_coefficient_at_that_power_factor_microvolt_per_K": {"300 K": -65, "600 K": -62, "900 K": -67}, "gap_of_these_bands_eV": 0.02}, "structure": {"cell": {"a": 5.796, "c": 11.328}, "sites": [["Cd", "8d", 0.1557, 0.25, 0.125], ["O", "4a", 0, 0, 0], ["Te", "4b", 0, 0, 0.5]], "relaxed_in": "r²SCAN", "starting_structure": "a calculated one from the Alexandria database"}, "ground_state": {"method": "r²SCAN", "program": "dft", "energy_above_hull_meV_per_atom": 125, "magnetic_order": "none"}, "notes_on_the_results": {"notes": ["The undoped crystal's own electrons and holes change the coefficient by 10 μV/K or more up to 10¹⁸ per cm³ at 300 K, up to 10¹⁹ at 600 K and up to 10¹⁹ at 900 K, and the second set's often at heavier doping and lower temperature too. Those values hang on the gap, and on giving electrons and holes the same relaxation time. r²SCAN usually makes a gap too narrow. HSE06 gives these bands a gap of 0.41 eV.", "The bands have a gap of 0.02 eV, against a gap of 0.07 eV without spin–orbit coupling. A narrow gap or an overlap can change much with the method, and these results with it.", "Within 0.3 eV of their bottom, the conduction bands have minima at Γ (one valley).", "A null Seebeck coefficient at one doping is where the Fermi level would lie over 0.5 eV beyond the gap, which wasn't calculated.", "The highest power factor is sought among the dopings of 10¹⁷ to 10²¹ per cm³ that give the coefficient the carriers' own sign, and leave the Fermi level within 0.5 eV of the gap. At 900 K it is still rising at one of those limits. At 300, 600 and 900 K its coefficient is under 100 μV/K in size, so the carriers' own conduction of heat would leave a poor thermoelectric.", "The remaining notes are on the crystal's structure and ground state.", "Spin–orbit coupling takes the ground state's density of states at the Fermi level from 0.00 to 0.05 per eV per atom."]}, "run_times": {"this_property": ["r²SCAN+SOC single point with band energies, 4 runs (8 atoms, 245 k-points): from 13 s (bands at 8 k-points) to 26 s (bands at 86 k-points) on 16 vCPUs (AMD EPYC), summing to 71 s.", "BoltzTraP2, band interpolation and Boltzmann transport (8 atoms, 8 bands, 112 irreducible k-points): 7 s on 4 vCPUs (Intel Xeon).", "BoltzTraP2, band interpolation and search for valleys (8 atoms, 8 bands, 112 irreducible k-points): 8 s on 4 vCPUs (Intel Xeon).", "Together these used 20 vCPU-minutes."]}}